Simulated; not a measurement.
{"title": "Li dissolved in hexagonal VN", "series": ["Guests in hexagonal VN, between the sites", "Guests in hexagonal VN, on the V site", "Li in conducting nitrides, between the sites", "Li in conducting nitrides, on a metal's site"], "method": "Plane-wave PAW DFT in our DFT code, in a neutral periodic cell of the ideal crystal, of fixed size, at 0 K, with no zero-point energy or spin–orbit coupling. The learned potential PET-OMat-S 1.0 proposed starting structures, and gives none of the values. r²SCAN relaxed them with quicker settings: a 2×2×2 k-mesh, a smearing of 0.2 eV, coarser grids, larger cores for a host's late metals, and plane waves that fade out around 390 eV. r²SCAN's energies are single points at those structures, on a 6×6×6 mesh (interpolated from a coarser one) with that cutoff at 510 eV and a search for lower electronic and magnetic states, and are extrapolated from a smearing of 0.1 eV to none. PBEsol, RPBE and optB86b-vdW gave single points on the coarse mesh, with spin only where r²SCAN has moments and with those structures stretched to each one's own lattice, and take r²SCAN's correction for the mesh.", "definitions": "A solution energy is that of putting one guest atom in the crystal, and is positive where that costs energy. The guest comes from body-centred cubic Li. A removed host atom goes to a reservoir at either of two limits. Each is where the host meets that pure element (body-centred cubic V; N₂ gas) or, if that comes first, where the other element's vacancies cost nothing. Each method has its own limits, which are named as in r²SCAN. These are outer bounds, which ignore antisites, the host's other compounds and any that the guest would form. A relaxation volume is by how much the defect would swell the crystal at a fixed shape (which the bulk modulus also assumes), from the cell's pressure. The strain energy is roughly what that swelling would take off the solution energy, and hasn't been taken off. A route's highest saddle includes the making of any vacancy, and so is its activation energy in equilibrium, along its easiest direction. Routes and sites that aren't listed aren't compared, and may be lower.", "known_errors": "These solution energies haven't been checked against measurements. Interstitials' barriers in compounds haven't been checked against measurements. In compounds, activation energies were on average 51% off the measured ones, and 9 of 10 were too high. That misses our mark for the values. In tests, a final mesh 1.6 times as dense moved 9 solution energies by 0.03 eV on average (0.9% of their size, and 0.06 eV at most). Cells of twice the size moved 15 solution energies by 0.05 eV on average (1.4% of their size, and 0.19 eV at most). VASP in our DFT code's place moved 9 solution energies by 0.01 eV on average (0.3% of their size, and 0.03 eV at most).", "doubts": ["Some of these results are doubtful; see the notes after them."], "host": {"name": "hexagonal VN", "structure": "WC type", "space_group": "P-6m2 (187)", "r²SCAN lattice constants, Å": [2.728, 2.728, 2.633], "r²SCAN bulk modulus, GPa": 359, "supercell": "128 sites, at least 10.53 Å from their images", "formation energy, eV per atom": {"r²SCAN": -1.35, "PBEsol": -1.38, "RPBE": -0.97, "optB86b-vdW": -1.37}, "r²SCAN mean Bader charges, e": {"V": 1.49, "N": -1.49}, "r²SCAN chemical potentials, in eV from the pure elements'": {"V-rich": {"V": 0.0, "N": -2.71}, "N-rich": {"V": -2.71, "N": 0.0}}}, "sites": {"on the V site": {"solution energy, eV": {"against pure V": {"r²SCAN": 2.94, "PBEsol": 3.13, "RPBE": 2.66, "optB86b-vdW": 3.0}, "V-rich": {"r²SCAN": 2.94, "PBEsol": 3.13, "RPBE": 2.66, "optB86b-vdW": 3.0}, "N-rich": {"r²SCAN": 0.23, "PBEsol": 0.37, "RPBE": 0.71, "optB86b-vdW": 0.27}}, "agreement": "r²SCAN, PBEsol, RPBE and optB86b-vdW put its value against pure V from 2.66 to 3.13 eV, a spread of 16% of r²SCAN's value.", "in r²SCAN": {"guest's nearest atoms' distances, Å": {"N": [2.13, 2.13, 2.13, 2.13, 2.13, 2.13], "V": [2.57, 2.57, 2.73, 2.73, 2.73, 2.73, 2.73, 2.73]}, "guest's Bader charge, e": 0.86, "guest's Bader volume, Å³": 2.6, "guest's moment, μB": 0.01, "relaxation volume, Å³": 0.2, "those distances in the perfect crystal, Å": {"N": [2.05, 2.05, 2.05, 2.05, 2.05, 2.05], "V": [2.63, 2.63]}, "guest's distance from the site, Å": 0.0, "largest move of a host atom, Å": 0.07, "strain energy of the fixed cell, eV": 0.0, "atoms around the guest (x y z from it, Å)": "N 1.42 -0.82 1.36; N -1.42 -0.82 1.36; N 1.42 -0.82 -1.36; N 0.00 1.64 -1.36; N -1.42 -0.82 -1.36; N 0.00 1.64 1.36; V 0.00 0.00 2.57; V 0.00 0.00 -2.57; V -1.38 -2.35 0.00; V -2.73 -0.02 0.00; V -1.35 2.37 0.00; V 1.35 2.37 0.00; V 1.38 -2.35 0.00; V 2.73 -0.02 0.00; N 0.00 -3.14 1.31; N 0.00 -3.14 -1.31; N 2.72 1.57 -1.31; N 2.72 1.57 1.31; N -2.72 1.57 1.31; N -2.72 1.57 -1.31"}}, "added, as an interstitial": {"solution energy, eV": {"r²SCAN": 3.31, "PBEsol": 3.33, "RPBE": 3.34, "optB86b-vdW": 3.27}, "agreement": "r²SCAN, PBEsol, RPBE and optB86b-vdW put it from 3.27 to 3.34 eV, a spread of 2% of r²SCAN's value.", "in r²SCAN": {"form": "The guest lies off the sites, 1.57 Å from the nearest.", "guest's nearest atoms' distances, Å": {"N": [1.66, 1.66, 1.66], "V": [2.13, 2.13, 2.13, 2.13, 2.13, 2.13]}, "guest's Bader charge, e": 0.75, "guest's Bader volume, Å³": 1.8, "guest's moment, μB": 0.0, "relaxation volume, Å³": 6.3, "atoms around the guest (x y z from it, Å)": "N 0.00 -1.66 0.00; N 1.44 0.83 0.00; N -1.44 0.83 0.00; V -1.42 -0.82 1.36; V 0.00 1.64 1.36; V 1.42 -0.82 1.36; V -1.42 -0.82 -1.36; V 1.42 -0.82 -1.36; V 0.00 1.64 -1.36; N -1.37 0.79 2.64; N 1.37 0.79 2.64; N -1.37 0.79 -2.64; N 0.00 -1.58 2.64; N 0.00 -1.58 -2.64; N 1.37 0.79 -2.64; N 2.74 -1.58 0.00; N -2.74 -1.58 0.00; N 0.00 3.16 0.00; V -2.74 1.58 -1.32; V -2.74 1.58 1.32; V 2.74 1.58 1.32; V 0.00 -3.17 1.32", "strain energy of the fixed cell, eV": 0.04}}}, "compared": {"V-rich": {"lowest of these sites": {"r²SCAN": "V site", "PBEsol": "V site", "RPBE": "V site", "optB86b-vdW": "V site"}, "each route's highest saddle over the guest on its lowest site, eV": {"as an interstitial": {"r²SCAN": 3.83, "PBEsol": 3.96, "RPBE": 4.14, "optB86b-vdW": 3.87}, "by V vacancies": {"r²SCAN": 6.32, "PBEsol": 6.54, "RPBE": 5.68, "optB86b-vdW": 6.38}}, "lowest of these routes": {"r²SCAN": "as an interstitial", "PBEsol": "as an interstitial", "RPBE": "as an interstitial", "optB86b-vdW": "as an interstitial"}}, "N-rich": {"lowest of these sites": {"r²SCAN": "V site", "PBEsol": "V site", "RPBE": "V site", "optB86b-vdW": "V site"}, "each route's highest saddle over the guest on its lowest site, eV": {"as an interstitial": {"r²SCAN": 6.54, "PBEsol": 6.72, "RPBE": 6.09, "optB86b-vdW": 6.61}, "by V vacancies": {"r²SCAN": 3.61, "PBEsol": 3.78, "RPBE": 3.74, "optB86b-vdW": 3.65}}, "lowest of these routes": {"r²SCAN": "by V vacancies", "PBEsol": "by V vacancies", "RPBE": "by V vacancies", "optB86b-vdW": "by V vacancies"}}}, "notes_on_the_results": {"doubts": ["The route as an interstitial has doubts, which its own record lists.", "The route by V vacancies has doubts, which its own record lists."]}, "run_times": ["r²SCAN relaxation of the perfect supercell, in our DFT code (128 atoms): 50 s on 16 vCPUs (AMD EPYC).", "r²SCAN single points at the full cutoff, on the fine mesh with a search for lower electronic states, and on the coarse mesh, in our DFT code (128 atoms): 379 s on 32 vCPUs (AMD EPYC).", "single points in PBEsol, RPBE, optB86b-vdW, in our DFT code (128 atoms): 97 s on 8 vCPUs (AMD EPYC).", "relaxations of a reference crystal or molecule in each functional, in our DFT code, 8 runs (1 to 2 atoms): 4 to 26 s each on 8 vCPUs (AMD EPYC).", "a search for single sites' forms with the learned potential PET-OMat-S 1.0, which only proposes structures (128 atoms): 79 s on 4 vCPUs (AMD EPYC).", "r²SCAN relaxations of one site, in our DFT code (128 atoms): 190 s on 8 vCPUs (Intel Xeon Platinum 8259CL).", "r²SCAN single points at the full cutoff, on the fine mesh with a search for lower electronic states, and on the coarse mesh, in our DFT code, 4 runs (128 to 129 atoms): 34 to 88 s each on one H100.", "single points in PBEsol, RPBE, optB86b-vdW, in our DFT code, 2 runs (128 to 129 atoms): 33 to 72 s each on one H100.", "a search for forms and paths with the learned potential PET-OMat-S 1.0, which only proposes structures (129 atoms): 475 s on 8 vCPUs (AMD EPYC).", "a stretch of the search for the lowest path, which is many r²SCAN relaxations and elastic bands, in our DFT code, 2 runs (129 atoms): 93 to 96 s each on one H100.", "a search for forms and paths with the learned potential PET-MAD-S 1.6, which only proposes structures (129 atoms): 481 s on 8 vCPUs (AMD EPYC)."]}